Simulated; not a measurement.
{"formula": "Sc3CoAg", "space_group": "Fmmm", "property": "orbital make-up of the electronic states", "method": {"name": "r²SCAN, with Löwdin's projections of the states", "program": "our DFT code", "known_error": "In our tests on 61 crystals, our DFT code and VASP agreed within 0.05 eV on a centre and 1 point on a share nine times in ten, but another choice of orbitals often changes a share by 10 to 60% of itself, and typically moves a centre by 0.1 eV, or by 0.3 for an early metal's d and 0.7 for a metal's p."}, "notes": ["Our DFT code projects the states on free atoms' orbitals, made orthogonal by Löwdin's method, and our own script averages over energy, so counts and shares are approximate.", "A shell's centre is the mean energy of the middle 80% of its filled states, over all its element's atoms, and its marks are the means around their 10% and 90% points. Its count includes its share of the bonds, so a formally empty shell has one too.", "Energies are from the Fermi level, and states are counted down to −12 eV, or −17 for Sc 3d. A shell may have gaps between its marks, so its centre is a mean and needn't be a level. Weight in a distant band can pull a mark far out, and the centre too.", "Densities of states are of both spins, and are converged to about 5%, except beside narrow peaks and in dips. Those at the Fermi level are averaged over about 0.1 eV, so beside a steep edge they take in its tail.", "The rest of the states lies in shells that aren't named, such as most elements' outer s, or in no orbital, as between the atoms. Most metals' empty p shells aren't projected on, so their neighbours' counts and shares take in part of that weight.", "The d shell of Sc is wide enough to take in part of the neighbours' states, so its weight in the filled states and at the Fermi level can be too high.", "The remaining notes are on the crystal's structure and ground state.", "r²SCAN puts the magnetic metals Cr, Fe and Co too low in energy beside many of their compounds, so one that has been made can seem unstable, most of all where that element is among its competing phases."], "caution": "The crystal's structure or ground state is in some doubt; see the notes after the results.", "values": {"filled_shells": {"Sc 3d": {"electrons_per_atom": 1.9, "centre_eV": -1.52, "lower_mark_eV": -3.7, "upper_mark_eV": -0.2}, "Co 3d": {"electrons_per_atom": 7.9, "centre_eV": -1.91, "lower_mark_eV": -2.6, "upper_mark_eV": -1.1}, "Ag 4d": {"electrons_per_atom": 9.7, "centre_eV": -5.28, "lower_mark_eV": -6.0, "upper_mark_eV": -4.6}}, "states_at_the_fermi_level_per_eV_per_atom": 0.6, "mean_states_per_eV_per_atom_in_ranges_from_the_fermi_level": {"−1.5 to 0 eV": 0.84, "−0.3 to 0 eV": 0.71, "0 to 0.3 eV": 0.7, "0 to 1.5 eV": 1.16}, "shares_at_the_fermi_level_percent": {"Sc 3d": 69, "Co 3d": 7, "Ag 4d": 2, "the rest": 22}, "states_at_the_fermi_level_per_eV_per_atom_of_its_element": {"Sc 3d": 0.69, "Co 3d": 0.22, "Ag 4d": 0.059}}, "structure": {"cell": {"a": 5.851, "b": 9.012, "c": 14.705}, "sites": [["Sc", "8i", 0, 0, 0.1998], ["Sc", "16m", 0, 0.1924, 0.3905], ["Co", "8f", 0.25, 0.25, 0.25], ["Ag", "8g", 0.2224, 0, 0]], "relaxed_in": "r²SCAN", "starting_structure": "a calculated one from the Alexandria database"}, "ground_state": {"method": "r²SCAN", "program": "our DFT code", "energy_above_hull_meV_per_atom": 76, "magnetic_order": "antiferromagnetic"}, "notes_on_the_results": {"notes": ["Within 1.5 eV of the Fermi level the density of states, per eV and atom and averaged over about 0.1 eV, is highest (1.72) at +1.10 eV. Within 1.5 eV of the Fermi level it is lowest (0.60) at +0.05 eV.", "The remaining notes are on the crystal's structure and ground state.", "DFT often gives a metal weak moments that the real one lacks, so this one's may not be real."]}, "run_times": {"this_property": ["Our DFT code, r²SCAN single point with density of states, 2 runs (20 atoms, 150 k-points, 891-point k-mesh for the density of states, spin-polarised): 2.8 to 3.3 min each on 16 vCPUs (AMD EPYC)."]}}